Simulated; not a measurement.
{"formula": "K4NaMg3F12", "space_group": "Im-3m", "property": "a calculation that gave no result", "of": {"calculation": "magnetocrystalline anisotropy", "settings": {"functional": "r2SCAN", "self-consistent": false}}, "method": {"name": "magnetocrystalline anisotropy, for the crystal as relaxed in r²SCAN", "program": "dft"}, "notes": ["The remaining notes are on the crystal's structure and ground state.", "Without a U, r²SCAN can turn an insulating oxide or halide with moments into a metal.", "r²SCAN can give a metal moments that are too large, or that the real one lacks, and can choose the wrong order."], "caution": "The crystal's structure or ground state is in some doubt; see the notes after the results.", "structure": {"cell": {"a": 8.124}, "sites": [["K", "8c", 0.25, 0.25, 0.25], ["Na", "2a", 0, 0, 0], ["Mg", "6b", 0, 0.5, 0.5], ["F", "12d", 0.25, 0, 0.5], ["F", "12e", 0.2658, 0, 0]], "relaxed_in": "r²SCAN", "starting_structure": "a calculated one from the Alexandria database"}, "ground_state": {"method": "r²SCAN", "program": "dft", "energy_above_hull_meV_per_atom": 40, "magnetic_order": "ferromagnetic", "kind_of_order_is_decided_in_this_method": false}, "notes_on_the_results": {"notes": ["No orbital moments are given, since in r²SCAN the moments shrink to 0.10 μB or less, from 0.10 in the ground state. By its cubic symmetry the crystal has no anisotropy of second order.", "The remaining notes are on the crystal's structure and ground state.", "The magnetic order is undecided, since the lowest states are too close to rank with confidence.", "The ground state's Fermi level lies less than 0.1 eV below a gap of about 8.1 eV, with 1 hole between them for every 20 atoms. A functional without exact exchange, or a high symmetry, can spread out a carrier that the real crystal traps."]}, "run_times": {"this_calculation": ["r²SCAN single point with force-theorem magnetic anisotropy (20 atoms, 6×6×6 k-mesh, spin-polarised): 23 s on 16 vCPUs (Intel Xeon)."]}}